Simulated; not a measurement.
{"formula": "Rb5GaCl6", "space_group": "C2/m", "property": "band gap", "method": {"name": "HSE06, without phonons or spin–orbit coupling, but for the values that name the coupling", "program": "dft"}, "notes": ["Coordinates of k are in the reciprocal axes of the conventional cell."], "structure": {"cell": {"a": 7.908, "b": 13.697, "c": 7.904, "beta": 109.5}, "sites": [["Rb", "2a", 0, 0, 0], ["Rb", "4g", 0, 0.3316, 0], ["Rb", "4h", 0, 0.1663, 0.5], ["Ga", "2d", 0, 0.5, 0.5], ["Cl", "4i", 0.2613, 0, 0.7427], ["Cl", "8j", 0.241, 0.3397, 0.7424]], "relaxed_in": "r²SCAN+rVV10", "starting_structure": "a calculated one from the Alexandria database"}, "values": {"band_gap_eV": 5.24, "gap_type": "direct", "valence_top_at": "zone-boundary point k = (0, 0, 0.5)", "conduction_bottom_at": "zone-boundary point k = (0, 0, 0.5)", "least_direct_gap_eV": 5.24, "band_gap_with_spin_orbit_eV": 5.23}, "ground_state": {"method": "r²SCAN+rVV10", "program": "dft", "energy_above_hull_meV_per_atom": 73, "band_gap_eV": 4.58, "magnetic_order": "none"}, "notes_on_the_results": {"notes": ["The gap with spin–orbit coupling is HSE06's, less the 0.01 eV that the coupling takes from the gap in r²SCAN on this structure."], "on_the_method": {"known_error": "In our tests on ten ionic halides to which it gave 4 to 6 eV, HSE06 was 1.1 to 2.6 eV narrower than the measured band gap."}}, "run_times": {"this_property": ["HSE06 single point with band energies (12 atoms, 18 k-points, bands at 7 k-points): 24 s on 16 vCPUs (Intel Xeon).", "r²SCAN single point, 2 runs (12 atoms): 9 s (3×3×3 k-mesh) and 18 s (96 k-points) on 4 vCPUs (Intel Xeon).", "r²SCAN single point with band energies, 2 runs (12 atoms, 3×3×3 k-mesh): 7 s (bands at 39 k-points) and 18 s (bands at 81 k-points) on 16 vCPUs (Intel Xeon).", "r²SCAN+SOC single point with band energies (12 atoms, 3×3×3 k-mesh, with a search for the band edges over many further k-points): 14 s on 16 vCPUs (Intel Xeon).", "Together these used 19 vCPU-minutes.", "Of these, the runs added for a study of the band edges with spin–orbit coupling (methods run: r²SCAN, r²SCAN+SOC) used 12 vCPU-minutes.", "A calculation may also rest on runs that weren't added for it."]}}